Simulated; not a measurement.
{"material": "amorphous Sb₂₉Ge₉Te₆₂", "nominal_atomic_percent": {"Ge": 9.0, "Sb": 29.0, "Te": 62.0}, "how_its_cells_were_made": "A learned potential (a NEP) cooled 6 melts of about 100 atoms (starting temperature 1200 K) at 2.1 to 6.3 K/ps, under 0.3 GPa, and another, PET-MAD, annealed them. VASP, in r²SCAN+rVV10 without spin, then relaxed each glass's atoms and volume at 0 K. The melts were cooled under a load, which was chosen to bring six trial glasses near their measured densities. So fast a quench leaves more disorder than a real glass has, and the composition may really crystallise or unmix.", "cell": "Number 1 of 6. One cell's values scatter about the glass's.", "atoms_in_the_cell": {"Ge": 9, "Sb": 28, "Te": 60}, "structure": {"method": "A learned potential's quench, last relaxed in r²SCAN+rVV10 by our DFT code.", "cubic_cell_side_angstrom": 14.938, "positions_angstrom": {"Ge": [[2.7, 6.67, 0.06], [6.39, 6.23, 1.48], [2.39, 7.25, 11.26], [13.97, 6.54, 3.85], [11.81, 1.5, 9.13], [10.45, 12.5, 0.44], [11.04, 10.61, 5.67], [1.25, 14.11, 8.6], [13.6, 13.55, 8.22]], "Sb": [[2.06, 9.92, 5.2], [1.29, 10.39, 9.8], [1.54, 3.47, 11.7], [4.94, 9.7, 2.4], [9.6, 4.56, 1.06], [0.17, 2.87, 7.46], [6.87, 1.62, 5.64], [7.91, 12.59, 6.44], [4.04, 1.97, 8.41], [13.91, 7.4, 13.38], [12.7, 3.79, 13.61], [0.51, 13.18, 0.32], [10.4, 2.97, 5.77], [9.25, 3.76, 9.58], [5.1, 13.15, 10.04], [13.3, 2.4, 3.08], [5.67, 5.34, 8.65], [2.06, 2.24, 1.47], [9.17, 9.13, 13.28], [3.04, 13.2, 3.75], [7.73, 10.49, 1.87], [9.93, 7.37, 4.41], [6.74, 13.62, 2.58], [12.68, 10.59, 11.87], [8.89, 7.87, 9.23], [6.09, 2.5, 1.01], [3.18, 6.18, 4.29], [5.79, 14.04, 13.87]], "Te": [[11.29, 8.08, 6.97], [8.78, 7.85, 1.44], [2.31, 7.61, 6.8], [5.03, 8.69, 11.24], [7.25, 11.12, 14.03], [14.52, 5.56, 11.24], [11.92, 12.63, 2.75], [14.0, 7.21, 6.66], [7.1, 11.04, 9.09], [7.14, 14.53, 11.47], [8.13, 5.75, 7.34], [10.52, 12.51, 7.57], [11.49, 10.09, 14.66], [12.33, 0.96, 5.36], [11.71, 4.11, 8.02], [0.54, 14.9, 2.54], [3.3, 12.23, 1.13], [1.84, 0.78, 6.51], [2.68, 11.9, 7.91], [3.59, 5.27, 12.75], [0.23, 2.1, 14.04], [14.2, 5.61, 0.56], [14.39, 13.05, 5.69], [12.15, 8.47, 3.09], [7.88, 3.92, 3.19], [4.06, 4.57, 1.72], [14.24, 11.24, 2.03], [2.89, 0.29, 10.49], [8.9, 1.4, 7.83], [7.09, 6.72, 11.22], [5.15, 9.16, 8.47], [5.55, 14.54, 7.21], [4.69, 0.65, 3.37], [1.54, 8.73, 13.44], [4.09, 1.47, 13.94], [1.74, 8.22, 2.82], [11.0, 2.21, 0.46], [5.73, 7.5, 4.12], [5.06, 8.03, 14.74], [11.81, 4.77, 3.71], [6.07, 3.06, 10.25], [12.76, 13.42, 11.72], [14.39, 1.69, 9.95], [14.16, 10.27, 5.6], [0.85, 3.58, 3.84], [1.18, 12.38, 11.83], [12.54, 14.04, 14.42], [13.56, 10.86, 8.92], [7.35, 4.36, 14.19], [5.03, 3.83, 6.12], [5.27, 11.6, 4.74], [10.65, 2.07, 11.51], [3.85, 11.58, 12.3], [10.73, 6.23, 13.26], [8.44, 9.75, 5.15], [8.01, 0.17, 0.42], [11.05, 6.41, 10.5], [2.17, 4.46, 8.75], [8.9, 14.31, 4.21], [10.04, 10.52, 10.91]]}}, "density": {"method": "The volume that VASP's r²SCAN+rVV10 gave after the learned potential's quench.", "known_error": "It was about 4% under the measured density in 32 chalcogenide glasses and films.", "g_per_cm3": 5.84}, "thermal_conductivity": {"method": "Calculated by the harmonic theory of Allen and Feldman, in r²SCAN+rVV10 without spin, by our plane-wave PAW DFT code. That relaxed the cell's atoms again at its volume, to 0.003 eV/Å, and found its force constants by perturbation theory, at 300 eV and Γ. They were interpolated to 4×4×4 wavevectors. The long-ranged forces of the Born charges are left out in this cell, where the filled and empty levels at that k-point, which may be a defect's, lie within 0.5 eV, and the levels there are smeared by 0.05 eV. A mode's diffusivity sums its couplings to the others by the heat flux, and we gave that sum's delta function a Gaussian's standard deviation of 0.28 meV, which is four spacings of the lower half of the modes. The modes have Bose–Einstein statistics, and the structure is frozen at every temperature. Anharmonicity, the long free paths of sound waves, any electrons' heat and a film's interfaces are left out.", "known_error": "It usually reads low, and it failed its check on changes. For about 35 chalcogenide glasses and films at room temperature, it gave a median of about 0.75 of the measured value, and 0.6 to 1.15 for eight in ten. Most bulk selenides read about 0.7, as did Ge₂Sb₂Te₅, the best-measured film, while one laboratory's films and two Te-rich glasses mostly read high. It followed the changes among bulk Ge–Ga–Se glasses, but among like tellurides it did worse than assuming none. Other temperatures are unchecked, and many such glasses soften or crystallise below 600 K.", "cautions": ["Some of these results are doubtful; see the notes after them."], "at_300_k_w_per_m_k": 0.17, "along_x_y_and_z_at_300_k_w_per_m_k": [0.188, 0.177, 0.145], "by_temperature_w_per_m_k": {"100 K": 0.158, "150 K": 0.165, "200 K": 0.168, "250 K": 0.169, "300 K": 0.17, "400 K": 0.17, "500 K": 0.171, "600 K": 0.171}, "notes_on_the_results": {"cautions": ["In this cell, some interpolated modes away from Γ are imaginary, and are left out."]}}, "notes_on_the_results": {"remarks": ["6 of the 6 melts showed Bragg peaks at first, and ended amorphous only when cooled again, faster."]}, "run_times": ["r²SCAN+rVV10 relaxation, perturbation theory and Allen–Feldman sums in our DFT code (97 atoms): 1,111 s on 16 vCPUs (AMD EPYC)."]}